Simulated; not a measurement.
{"formula": "In3Sn4", "space_group": "I4/mmm", "property": "optical response and colour of a metal", "method": {"name": "r²SCAN", "program": "dft", "known_error": "In our tests on 21 metals, its reflectance near 633 nm missed the measured one by 4 percentage points in the median, but by 19 to 28 in copper, TiN and AuAl₂, and in an earlier test by 38 in VN."}, "notes": ["The spectrum is that of independent particles, without local fields or spin–orbit coupling. The free electrons' damping isn't calculated, but taken as 0.1 eV. The transitions between bands are smeared by 0.1 eV, and their lifetimes, which would smooth peaks and dips, are left out.", "A reflectance is a flat surface's at normal incidence, and the colour is that of its mirror reflection in daylight. They and ε are means over polarisations. The film is free-standing and has that mean ε, and the sunlight is AM1.5G. The sphere is far smaller than the wavelength, and a value for a range is a mean over photon energy.", "The lowest plasmon is taken as the first energy at which ε₁ rises through zero with an ε₂ under 2, or under 5 if that zero is sharp. The strongest peak of energy loss can lie far higher. Over 8 eV ε₁ often grazes zero, so the plasmon can be many eV wide, and another zero could have counted. Its energy hasn't been tested against measurement.", "The remaining notes are on the crystal's structure and ground state.", "r²SCAN puts grey tin, the reference for Sn, about 0.1 eV per atom too far below white tin, the metal (against the real difference in Mehl et al., arXiv:2010.07168). So a metal's formation energy can be about 0.1 eV too high for each Sn atom, as our fit to measured intermetallics also finds, with a wide scatter. That changes its energy above the hull only where elemental Sn is a competing phase."], "caution": "The crystal's structure or ground state is in some doubt; see the notes after the results.", "structure": {"cell": {"a": 3.236, "c": 36.162}, "sites": [["In", "2a", 0, 0, 0], ["In", "4e", 0, 0, 0.2855], ["Sn", "4e", 0, 0, 0.1433], ["Sn", "4e", 0, 0, 0.4279]], "relaxed_in": "r²SCAN", "starting_structure": "a calculated one from the Alexandria database"}, "values": {"unscreened_plasma_energy_of_free_electrons_eV": 9.21, "least_unscreened_plasma_energy_over_polarisations_eV": 8.57, "polarisation_of_plasmon_and_onset": "none, as they are those of the mean ε", "lowest_plasmon_eV": 12.24, "interband_onset_eV": null, "reflectance_percent": {"450 nm": 88, "550 nm": 87, "633 nm": 86, "650 nm": 86}, "permittivity_at_633_nm": {"ε1": -42, "ε2": 24}, "interband_ε2": {"0.5 eV": 117, "0.75 eV": 87, "1 eV": 69, "1.25 eV": 51, "1.5 eV": 35, "2 eV": 22, "3 eV": 6.0, "5 eV": 1.3}, "plasmonic_quality_−ε1/ε2_at_633_nm": 1.7, "colour_CIELAB": {"L*": 95, "a*": 0, "b*": -1, "C*": 1}, "sunlight_absorbed_by_an_opaque_piece_percent": 12, "daylight_through_a_10_nm_film_percent": 11, "width_of_hyperbolic_range_eV": 0.0, "absorption_of_a_small_sphere_in_water_um2_per_um3": {"400 to 700 nm": 4.0, "700 to 1350 nm": 1.1}, "mean_interband_ε2_from_800_to_2500_nm": 70}, "ground_state": {"method": "r²SCAN", "program": "dft", "energy_above_hull_meV_per_atom": 135, "magnetic_order": "none"}, "notes_on_the_results": {"notes": ["The free electrons' plasma energy is 9.21 eV (9.5 across c and 8.6 along c). With the transitions between bands, the lowest plasmon lies at 12.24 eV, where the mean ε₁ rises through zero and ε₂, with the free electrons' part, is 0.14.", "The mean ε₂ of the transitions between bands is already over 1 at 0.3 eV, the lowest energy that is looked at, so no onset is given. A clear window, in which it stays under 1 just above the plasmon, is looked for only where the plasmon lies under 5 eV.", "The absorption of a small sphere of it in water has no strong, clear peak between 0.5 and 5 eV, but rises to 57 μm² per μm³ by 5 eV. The sphere's plasmon needs ε₁ near −3.5 and a small ε₂.", "The remaining notes are on the crystal's structure and ground state.", "The crystal's relaxation moved far from the starting structure."]}, "run_times": {"this_property": ["r²SCAN single point with independent-particle optics (7 atoms, 400 k-points, 100-point k-mesh for the optics, 105 bands, k·p interpolation between the k-points): 3.5 min on 4 vCPUs (Intel Xeon)."]}}